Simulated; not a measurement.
{"title": "Selective deposition: a molecule's loss from a full layer of Hacac [acetylacetone (enol)] on amorphous Ta₂O₅ with 4.7 OH per nm², by H₂ [hydrogen]", "notation": "A star marks what is bound to the surface. Where an atom or a bond is called the face's, it may be the layer's.", "scope": "Only a few sorts of loss were searched, and “the by-product” is whatever leaves the layer. No other isomer of what leaves was searched.", "series": [{"series": "Selective deposition: a molecule's loss from a layer of Hacac [acetylacetone (enol)] on each surface, by H₂ [hydrogen]", "what_changes": "the surface"}, {"series": "Selective deposition: a molecule's loss from a layer of each inhibitor on amorphous Ta₂O₅ with 4.7 OH per nm², by H₂ [hydrogen]", "what_changes": "the inhibitor"}, {"series": "Selective deposition: a molecule's loss from a layer of Hacac [acetylacetone (enol)] on amorphous Ta₂O₅ with 4.7 OH per nm², by each co-reactant", "what_changes": "the co-reactant"}], "method": {"slab": "The slab was cut from a glass that the learned potential PET-MAD-S 1.6 quenched from the melt, and that r²SCAN+rVV10 relaxed to zero stress. Its lower part is held, and carries three split water molecules. That potential placed the water, and annealed the slab, and r²SCAN+rVV10 then chose among several forms. It carries a layer of C₅H₇O₂ from Hacac, held by O–Ta bonds, in place of some of the face's OH (Hacac + OH* → C₅H₇O₂* + H₂O), with 4 in the cell, or 3.1 per nm². Learned potentials proposed that packing, and it's full by our own criterion. For each sort of loss up to three molecules were tried, from the half that the potential finds better held (or the nearest pairs, for a disulfide), and the easiest is given. A weaker one may go sooner, and the last ones later. For this record DFT relaxed all but the 49 held atoms of the slab's 150 (Ta₂₄C₂₀H₃₆O₇₀), in a periodic cell of 11.13 by 11.42 Å at 92° (1.27 nm²) that is 32.5 Å high.", "dft": "Plane-wave PAW DFT, with a cutoff of 540 eV (around which the plane waves fade out), the Γ point alone, Gaussian smearing of 0.01 eV and a dipole correction. Each gas is one molecule in a box, at the same cutoff. Structures were converged on r²SCAN+rVV10's own forces, to 0.03 eV/Å unless a doubt says otherwise, by our optimiser, in which a learned potential only chooses the next point. Each energy is then a single point with a search for lower electronic states, magnetic ones included. The values in HSE06-D3(BJ), optB88-vdW, rev-vdW-DF2 and ωB97M-V are such single points on r²SCAN+rVV10's structures, and not those methods' own minima or saddles.", "search_for_poses": "The bound state is the lowest unreacted one that the searches for reactions met, so only places near the reacting sites were tried.", "search_for_reactions": "The sorts of reaction were chosen by rule, from the molecule's groups and the face's sites. Each was searched with the potential PET-MAD (PET-MAD-S 1.6, learned from r²SCAN without spin), with D3(BJ) added, from many docked starts at a few sites of each kind, by climbing from half-made bonds and by driving them. DFT followed the likeliest paths of the likeliest sorts, going by their tops and by how firmly their products are held. A product is its own path's, and a lower one may lie at another site. A saddle has a negative curvature in DFT, and was followed down on both sides. No barrier was searched for between the gas, the bound state and a path's own start. A lower path, or another reaction altogether, may exist.", "warnings": "The optimiser's points go through the program's interface for dynamics, which can warn of a trajectory's energy whenever the search jumps to an unrelated structure. A real change of electronic state at a given structure shows against its single point, and is then listed as a doubt.", "states": "All of these are r²SCAN+rVV10's, unless a key names another method. An atom's number is its place in the cell, and a bonded neighbour is any atom within about 1.3 times the sum of the covalent radii, which at a saddle can be a mere contact. Energies count from the surface before the step, with any arriving gas far away. An imaginary wavenumber is from DFT's curvature along a direction that the optimiser's model gave, so its size is a lower limit. A slab's gap and edges are those of the whole thin slab at its k-points, surface states and underside included, so they aren't the material's own. Where a molecule has no bound empty level, its LUMO is a state of its box. The dipole is the whole cell's, and is positive where its positive end is on top. Lists of vibrations hold the other atoms still, and so can give a smaller imaginary one. Positions are those of the molecule and the atoms that hold it, with the vacuum along +z."}, "known_errors": ["This method's transition states missed our check against measurements: r²SCAN+rVV10 put 18 of 19, mostly of small molecules on silicon and metals, lower against the gas than experiments do, and was off by 0.38 eV on average (76% of their mean size, or 3.7 decades in a rate at 250 °C), and rev-vdW-DF2 by 0.30 eV (59%). A second check judged r²SCAN+rVV10's mean errors by pass marks that we fixed beforehand. Its measurements are mostly of small molecules, and its desorptions mostly of weakly bound ones, near 200 K. The 55 free-energy barriers to desorption from metals were 22% off, mostly too high, which passes, but is no better than guessing one value for all (rev-vdW-DF2 was 30% off, mostly too low, and misses). Without Au and Ag r²SCAN+rVV10's error is 32%, which would miss. The 31 on bare oxides and graphite were 18% off, which passes (rev-vdW-DF2 was 29% off, and misses). The 20 prefactors of desorption were 1.5 decades off, mostly too high, which only just passes, but is no better than guessing one value for all. The 16 free-energy barriers to a first reaction on metals were 26% off, mostly too low, which misses (rev-vdW-DF2 was 26% off, mostly too low, and misses). The 14 free-energy barriers to a layer's decomposition on metals were 51% off, mostly too high, which misses, and is no better than guessing one value for all (rev-vdW-DF2 was 50% off, and misses). The worst was four times too high, in a perfect layer that left its fragments no free site, and 3 more layers gave no value. The 10 chances that a precursor reacts at a collision were 4.2 decades off, too high in 8, which misses, and is no better than guessing one value for all (rev-vdW-DF2 was 4.0 decades off, too high in 8, and misses). About half of those references are our estimates from the dose that saturates a face, whereas the calculation is for its best site. The 12 chances that H₂ or CH₄ reacts at a collision with a metal were 1.6 decades off, too high in 12, which passes (rev-vdW-DF2 was 1.0 decades off, too high in 10, and passes). The 43 full layers' densities were 27% off, which misses. On metals the outcome was right for 42 of 43 molecules that react on heating, and 18 of 27 that leave whole, which misses. Another 5 of its slowest cases hadn't ended. No rate was checked for a precursor of Mo, Ru or Hf, on a native oxide, or for any precursor on a layer.", "Outside the rates, energies are electronic ones, extrapolated to no smearing, with no zero-point, thermal or entropy terms and no spin–orbit coupling. They hold for this slab and coverage, and the slab's size wasn't varied for this case.", "The layer is one small, perfect patch, and its neighbours' rearranging adds noise to every energy. A molecule beside a gap, a step or an earlier loss may go much sooner. One that has made further bonds to the face or to its neighbours, which this layer leaves out, may go much later.", "These are calculated steps on ideal slabs, and no forecast of whether or where a film grows, even where the methods agree. A rule that we built on such steps called 22 of 50 published cases of selective deposition rightly (44%), where always saying “no selectivity” gets 25.", "The Ta₂O₅ slab isn't in its lowest form. The values here count from the slab as it was prepared, unless they say otherwise."], "doubts": ["This is one patch of 1.3 nm² of one glass, whose sites differ from each other and from other patches'.", "Some of these results are doubtful; see the notes after them."], "binding": {"value": {"quantity": "adsorption energy, which is negative where it binds. With its sign turned it's the barrier to desorption, if none lies in the way of adsorption", "eV": {"r²SCAN+rVV10": -0.1, "HSE06-D3(BJ)": -0.12, "optB88-vdW": -0.13, "rev-vdW-DF2": -0.1, "ωB97M-V": -0.11}, "agreement": "The slab's 5 methods with dispersion agree on the sign, and span 0.03 eV, about a value near zero."}, "held_by": "no bond or hydrogen bond, going by distances", "shortest_distances_Å": {"its H to the face's O": 2.76}, "states": {"the surface alone": {"bonded_neighbours_Å": {"O68": "Ta72 1.89, Ta77 1.92", "Ta77": "O69 1.83, O92 1.87, O68 1.92, O67 1.98, O82 2.20, O115 2.22"}, "bader_charges_e": {"O68": -1.19, "Ta77": 3.02}, "gap_eV": {"r²SCAN+rVV10": 2.65, "HSE06-D3(BJ)": 3.47}, "band_edges_from_the_vacuum_eV": {"r²SCAN+rVV10": {"highest_filled": -5.22, "lowest_empty": -2.57}, "HSE06-D3(BJ)": {"highest_filled": -5.68, "lowest_empty": -2.21}}, "dipole_e_Å": 0.87}, "the free molecule": {"bonded_neighbours_Å": {"H151": "H152 0.74", "H152": "H151 0.74"}, "bader_charges_e": {"H151": 0.0, "H152": 0.0}, "homo_lumo_gap_eV": {"r²SCAN+rVV10": 10.91, "HSE06-D3(BJ)": 11.49}}, "the bound molecule": {"bonded_neighbours_Å": {"O68": "Ta72 1.89, Ta77 1.92", "Ta77": "O69 1.83, O92 1.88, O68 1.92, O67 1.98, O82 2.20, O115 2.23", "H151": "H152 0.75", "H152": "H151 0.75"}, "bader_charges_e": {"O68": -1.2, "Ta77": 3.02, "H151": -0.04, "H152": 0.04, "sum over the atoms from the gas": 0.0}, "gap_eV": {"r²SCAN+rVV10": 2.64, "HSE06-D3(BJ)": 3.46}, "dipole_e_Å": 0.87}}, "vibrations": {"method": "r²SCAN+rVV10, harmonic, with imaginary wavenumbers written as negative", "moving_atoms": "H2", "zero_point_energy_less_the_reactants_eV": 0.05, "wavenumbers_per_cm": [4364, 254, 224, 179, 112, 65]}, "positions_Å": "O67 7.31 -0.02 14.24; O68 7.52 2.01 16.47; O69 5.04 0.83 15.42; Ta72 8.06 3.75 15.98; Ta77 6.68 0.33 16.08; O82 6.35 -1.83 15.81; O92 6.32 -0.13 17.86; O115 8.72 -0.55 16.17; H151 8.24 2.30 19.67; H152 7.87 1.85 19.21"}, "reactions": [{"sort": "the group's replacement by the co-reactant", "equation": "C₅H₇O₂* + H₂ → Hacac + H*", "reacting_bonds": {"where_the_path's_search_began": "at a Ta atom bonded to six O, for the first molecule that was tried", "bonds_to_form": ["H152–O125", "H151–Ta76"], "bonds_to_break": ["H151–H152"], "bonds_free_to_break_or_stay": ["O125–Ta76", "O129–Ta60"]}, "outcome": "One saddle was found on the path.", "values": [{"quantity": "barrier, from the bound molecule to the highest saddle", "eV": {"r²SCAN+rVV10": 1.13, "HSE06-D3(BJ)": 1.1, "optB88-vdW": 1.27, "rev-vdW-DF2": 1.19, "ωB97M-V": 1.32}, "agreement": "The slab's 5 methods with dispersion span 0.22 eV, or 19% of r²SCAN+rVV10's value."}, {"quantity": "energy of the highest saddle, from the reactants apart", "eV": {"r²SCAN+rVV10": 1.03, "HSE06-D3(BJ)": 0.99, "optB88-vdW": 1.14, "rev-vdW-DF2": 1.09, "ωB97M-V": 1.2}, "agreement": "The slab's 5 methods with dispersion agree on the sign, and span 0.21 eV, or 20% of r²SCAN+rVV10's value."}, {"quantity": "reaction energy with all the products on the surface, from the reactants apart", "eV": {"r²SCAN+rVV10": 1.01, "HSE06-D3(BJ)": 0.94, "optB88-vdW": 1.15, "rev-vdW-DF2": 1.09, "ωB97M-V": 1.12}, "agreement": "The slab's 5 methods with dispersion agree on the sign, and span 0.21 eV, or 21% of r²SCAN+rVV10's value."}, {"quantity": "reaction energy with the by-product in the gas, from the reactants apart", "eV": {"r²SCAN+rVV10": 2.2, "HSE06-D3(BJ)": 2.02, "optB88-vdW": 2.34, "rev-vdW-DF2": 1.95, "ωB97M-V": 2.27}, "agreement": "The slab's 5 methods with dispersion agree on the sign, and span 0.39 eV, or 18% of r²SCAN+rVV10's value."}, {"quantity": "desorption energy of the by-product, which includes the surface's relaxation afterwards, with no barrier searched for", "eV": {"r²SCAN+rVV10": 1.2, "HSE06-D3(BJ)": 1.08, "optB88-vdW": 1.19, "rev-vdW-DF2": 0.87, "ωB97M-V": 1.15}, "agreement": "The slab's 5 methods with dispersion agree on the sign, and span 0.33 eV, or 27% of r²SCAN+rVV10's value."}], "states": [{"state": "the path's start", "is": "a minimum", "energy_eV": -0.06, "lengths_Å": {"H152–O125": 4.39, "H151–Ta76": 4.95, "H151–H152": 0.75, "O125–Ta76": 2.18, "O129–Ta60": 2.12}}, {"state": "the saddle", "is": "a saddle", "energy_eV": 1.03, "lengths_Å": {"H152–O125": 1.27, "H151–Ta76": 1.98, "H151–H152": 0.92, "O125–Ta76": 3.54, "O129–Ta60": 2.05}, "angles_deg": {"H151–H152–O125": 168, "Ta76–O125–H152": 27, "H152–H151–Ta76": 112, "O125–Ta76–H151": 33}, "imaginary_wavenumber_per_cm": 221, "bonded_neighbours_Å": {"Ta60": "O78 1.95, O50 1.96, O53 1.96, O69 1.99, O70 2.01, O129 2.05", "Ta76": "O58 1.84, O79 1.88, O80 1.99, O55 2.00, O65 2.13, H151 1.98", "O125": "C124 1.26", "O129": "C127 1.29, Ta60 2.05", "H151": "H152 0.92, Ta76 1.98", "H152": "H151 0.92"}, "bader_charges_e": {"Ta60": 3.08, "Ta76": 2.97, "O125": -1.16, "O129": -1.24, "H151": -0.42, "H152": 0.41}, "gap_eV": {"r²SCAN+rVV10": 2.44, "HSE06-D3(BJ)": 3.28}, "dipole_e_Å": 0.88}, {"state": "the path's end", "is": "a minimum", "energy_eV": 1.01, "lengths_Å": {"H152–O125": 1.08, "H151–Ta76": 1.91, "H151–H152": 1.12, "O125–Ta76": 3.58, "O129–Ta60": 2.08}, "bonded_neighbours_Å": {"Ta60": "O50 1.94, O78 1.95, O53 1.96, O69 1.99, O70 2.00, O129 2.08", "Ta76": "O58 1.87, O79 1.89, O80 1.99, O55 2.00, O65 2.13, H151 1.91", "O125": "H152 1.08, C124 1.28", "O129": "C127 1.28, Ta60 2.08", "H151": "Ta76 1.91", "H152": "O125 1.08"}, "bader_charges_e": {"Ta60": 3.08, "Ta76": 2.97, "O125": -1.17, "O129": -1.24, "H151": -0.51, "H152": 0.53}, "gap_eV": {"r²SCAN+rVV10": 2.49, "HSE06-D3(BJ)": 3.33}, "dipole_e_Å": 0.91}, {"state": "the surface after the step", "is": "a minimum", "lengths_Å": {"H151–Ta76": 1.84}, "bonded_neighbours_Å": {"Ta60": "O50 1.84, O70 1.94, O53 1.94, O78 1.96, O69 1.97", "Ta76": "H151 1.84, O58 1.93, O79 1.96, O80 1.99, O55 2.00, O65 2.08", "H151": "Ta76 1.84"}, "bader_charges_e": {"Ta60": 2.99, "Ta76": 2.96, "H151": -0.52}, "gap_eV": {"r²SCAN+rVV10": 2.66, "HSE06-D3(BJ)": 3.53}, "band_edges_from_the_vacuum_eV": {"r²SCAN+rVV10": {"highest_filled": -5.37, "lowest_empty": -2.71}, "HSE06-D3(BJ)": {"highest_filled": -5.9, "lowest_empty": -2.37}}, "dipole_e_Å": 0.67}, {"state": "the leaving gas", "is": "a molecule of C₅H₈O₂", "lengths_Å": {"H152–O125": 1.03}, "bonded_neighbours_Å": {"O125": "H152 1.03, C124 1.31", "O129": "C127 1.25", "H152": "O125 1.03"}, "bader_charges_e": {"O125": -1.2, "O129": -1.2, "H152": 0.64}, "homo_lumo_gap_eV": {"r²SCAN+rVV10": 4.08, "HSE06-D3(BJ)": 4.96}}], "vibrations_at_its_top": {"method": "r²SCAN+rVV10, harmonic, with imaginary wavenumbers written as negative", "moving_atoms": "C5H9O2", "zero_point_energy_less_the_reactants_eV": 0.13, "wavenumbers_per_cm": [3191, 3135, 3135, 3111, 3102, 3036, 3027, 2214, 1610, 1586, 1544, 1481, 1460, 1456, 1449, 1425, 1381, 1374, 1302, 1217, 1179, 1074, 1053, 1038, 1031, 1023, 966, 954, 794, 674, 648, 578, 564, 516, 457, 400, 370, 285, 203, 190, 177, 153, 130, 113, 104, 83, 76, -65]}, "positions_Å": {"the saddle": "O50 4.14 -0.38 12.71; O53 1.57 0.86 13.73; O55 2.96 4.56 13.01; O58 1.31 6.77 12.39; Ta60 3.37 0.38 14.35; O65 0.81 3.91 13.84; O69 5.00 0.79 15.42; O70 3.55 -1.50 15.03; Ta76 1.72 5.84 13.92; O78 3.60 2.17 13.62; O79 3.03 7.02 14.56; O80 0.18 6.60 14.91; C123 3.94 4.46 17.93; C124 3.40 3.23 17.26; O125 2.96 3.33 16.08; C126 3.39 2.01 17.95; C127 2.93 0.82 17.39; C128 2.90 -0.42 18.21; O129 2.52 0.73 16.18; H130 4.96 4.62 17.56; H131 3.97 4.35 19.01; H132 3.36 5.34 17.66; H133 3.76 1.98 18.96; H134 3.69 -1.08 17.84; H135 3.08 -0.23 19.27; H136 1.95 -0.93 18.07; H151 1.97 5.25 15.79; H152 2.46 4.48 15.84", "the surface after the step": "O50 4.24 -0.26 12.53; O53 1.63 0.85 13.79; O55 2.93 4.60 12.99; O58 1.31 6.84 12.50; Ta60 3.49 0.35 14.09; O65 0.79 3.91 13.86; O69 4.84 0.83 15.45; O70 3.50 -1.38 14.97; Ta76 1.70 5.77 14.06; O78 3.58 2.26 13.63; O79 2.99 7.15 14.58; O80 0.12 6.57 14.95; H151 2.18 5.20 15.74"}}], "rates": {"about": "Rates are by transition-state theory, from each named method's energies on r²SCAN+rVV10's structures, with a value for each temperature. The spread is the range of the methods' logarithms. rev-vdW-DF2 and optB88-vdW are close kin, so their agreement shows little. Gases are ideal, with their translation, rigid rotation, symmetry number and spin. Calculated vibrations are r²SCAN+rVV10's harmonic ones, of the whole molecule and of the surface's light atoms that it engages. A small imaginary one counts as real, and any under 50 cm⁻¹ is raised to that. Every site is taken to cover 0.2 nm², to match the calculated one, to ignore its neighbours and to trap each molecule that strikes it while it's empty. Desorption follows from that by detailed balance. “At once” marks a constant over kT/h, about 10¹³ s⁻¹, where this theory fails and no spread is given. A reaction's rate is how fast an unreacted site is converted for good, if that were its only reaction. A layer's group that leaves as a molecule counts as lost only once it's in the gas. The rate includes the wait for a molecule, so it can't exceed the collisions, and methods that all reach that limit may still differ on the barrier. Tunnelling, other conformers and a weakly bound molecule's free gliding are left out, so the spread isn't the whole error. These are single steps on an ideal face, and not rates of growth.", "celsius": [150, 250, 350, 450], "gas_pressure_Pa": 10, "log10_collisions_with_a_site_per_second": [5.3, 5.2, 5.2, 5.1], "the_whole_molecule": {"vibrations": "calculated", "entropy_of_adsorption_J_per_mol_K_at_250_C_and_1_bar": -68, "desorption": {"log10_prefactor_per_second_at_250_C": 12.5, "arrhenius_activation_energy_eV_at_250_C": {"r²SCAN+rVV10": 0.0, "rev-vdW-DF2": 0.01, "optB88-vdW": 0.04, "HSE06-D3(BJ)": 0.03, "ωB97M-V": 0.02}, "log10_rate_constant_per_second": {"r²SCAN+rVV10": [12.5, 12.5, 12.5, 12.5], "rev-vdW-DF2": [12.4, 12.4, 12.4, 12.4], "optB88-vdW": [12.0, 12.1, 12.2, 12.2], "HSE06-D3(BJ)": [12.2, 12.3, 12.3, 12.3], "ωB97M-V": [12.2, 12.3, 12.3, 12.3], "spread": [0.5, 0.4, 0.3, 0.3]}}, "log10_share_of_sites_taken_if_it_did_not_react": {"r²SCAN+rVV10": [-7.2, -7.3, -7.3, -7.3], "rev-vdW-DF2": [-7.1, -7.2, -7.3, -7.3], "optB88-vdW": [-6.8, -6.9, -7.0, -7.1], "HSE06-D3(BJ)": [-7.0, -7.1, -7.1, -7.2], "ωB97M-V": [-7.0, -7.1, -7.2, -7.2], "spread": [0.4, 0.4, 0.3, 0.2]}}, "reactions": [{"equation": "C₅H₇O₂* + H₂ → Hacac + H*", "vibrations": "calculated", "over_its_transition_state_from_the_bound_molecule": {"log10_prefactor_per_second_at_250_C": 10.3, "arrhenius_activation_energy_eV_at_250_C": {"r²SCAN+rVV10": 1.12, "rev-vdW-DF2": 1.17, "optB88-vdW": 1.26, "HSE06-D3(BJ)": 1.09, "ωB97M-V": 1.3}, "log10_rate_constant_per_second": {"r²SCAN+rVV10": [-3.0, -0.5, 1.3, 2.5], "rev-vdW-DF2": [-3.7, -1.0, 0.8, 2.1], "optB88-vdW": [-4.7, -1.8, 0.1, 1.5], "HSE06-D3(BJ)": [-2.7, -0.2, 1.5, 2.7], "ωB97M-V": [-5.2, -2.3, -0.3, 1.2], "spread": [2.5, 2.1, 1.8, 1.5]}}, "log10_reverse_rate_constant_per_second": {"r²SCAN+rVV10": ["at once", 13.0, 13.0, 13.0], "rev-vdW-DF2": ["at once", "at once", "at once", "at once"], "optB88-vdW": ["at once", "at once", "at once", "at once"], "HSE06-D3(BJ)": [12.8, 12.8, 12.9, 12.9], "ωB97M-V": [12.4, 12.5, 12.6, 12.6]}, "desorption_of_its_by_product": {"log10_prefactor_per_second_at_250_C": 19.1, "arrhenius_activation_energy_eV_at_250_C": {"r²SCAN+rVV10": 1.1, "rev-vdW-DF2": 0.78, "optB88-vdW": 1.1, "HSE06-D3(BJ)": 0.99, "ωB97M-V": 1.05}, "log10_rate_constant_per_second": {"r²SCAN+rVV10": [5.9, 8.5, 10.2, 11.4], "rev-vdW-DF2": [9.8, 11.6, 12.8, "at once"], "optB88-vdW": [6.0, 8.5, 10.2, 11.4], "HSE06-D3(BJ)": [7.3, 9.6, 11.1, 12.1], "ωB97M-V": [6.5, 9.0, 10.6, 11.7], "spread": [3.9, 3.1, 2.6, null]}}, "log10_chance_that_a_colliding_molecule_reacts_before_it_leaves": {"r²SCAN+rVV10": [-22.6, -17.5, -14.1, -11.6], "rev-vdW-DF2": [-19.6, -15.1, -12.2, -10.5], "optB88-vdW": [-24.2, -18.8, -15.2, -12.6], "HSE06-D3(BJ)": [-20.4, -15.8, -12.6, -10.5], "ωB97M-V": [-23.3, -18.1, -14.6, -12.1], "spread": [4.6, 3.7, 3.0, 2.1]}, "log10_rate_per_site_per_second": {"r²SCAN+rVV10": [-17.3, -12.3, -8.9, -6.5], "rev-vdW-DF2": [-14.3, -9.9, -7.1, -5.4], "optB88-vdW": [-18.9, -13.6, -10.0, -7.4], "HSE06-D3(BJ)": [-15.2, -10.6, -7.5, -5.3], "ωB97M-V": [-18.1, -12.9, -9.4, -7.0], "spread": [4.6, 3.7, 2.9, 2.1]}}]}, "notes_on_the_results": {"doubts": ["The layer is crowded, in that its weakest molecule gains 1.1 eV less than a lone one in r²SCAN+rVV10. Any one molecule's loss can relieve that, so a fast loss may only thin the layer."]}, "run_times": ["r²SCAN+rVV10 relaxation, with the learned potential PET-MAD choosing the steps, 5 runs (137 to 152 atoms): 111 to 241 s each on 16 vCPUs (AMD EPYC).", "r²SCAN+rVV10 single point, with a search for lower electronic states, 8 runs (137 to 152 atoms): 251 to 336 s each on 16 vCPUs (AMD EPYC).", "r²SCAN+rVV10 relaxation of a molecule in the DFT code, with the learned potential PET-MAD choosing the steps, 2 runs (2 to 15 atoms): 13 to 36 s each on 8 vCPUs (AMD EPYC).", "r²SCAN+rVV10 single point of a molecule in the DFT code, with a search for lower electronic states, 2 runs (2 to 15 atoms): 18 to 29 s each on 8 vCPUs (AMD EPYC).", "search for the step's paths with the learned potential PET-MAD and D3(BJ) (152 atoms): 7,051 s on 32 vCPUs (AMD EPYC).", "r²SCAN+rVV10 search for saddles and their ends in the DFT code, with the learned potential PET-MAD choosing the steps (152 atoms): 1,765 s on 16 vCPUs (AMD EPYC).", "anneals by molecular dynamics, and relaxations with a learned potential, and not DFT (137 atoms): 30 s on one shared H100.", "rev-vdW-DF2 single point of a molecule in the DFT code, with a search for lower electronic states, 2 runs (2 to 15 atoms): 10 to 20 s each on 8 vCPUs (AMD EPYC).", "optB88-vdW single point of a molecule in the DFT code, with a search for lower electronic states, 2 runs (2 to 15 atoms): 10 to 23 s each on 8 vCPUs (AMD EPYC).", "HSE06-D3(BJ) single point of a molecule in the DFT code, with a search for lower electronic states, 2 runs (2 to 15 atoms): 9 to 45 s each on 8 vCPUs (AMD EPYC, Intel Xeon).", "ωB97M-V single point of a molecule in the DFT code, with a search for lower electronic states, 2 runs (2 to 15 atoms): 25 to 88 s each on 8 vCPUs (AMD EPYC).", "rev-vdW-DF2 single point, with a search for lower electronic states (150 atoms): 83 s on 16 vCPUs (AMD EPYC).", "optB88-vdW single point, with a search for lower electronic states (150 atoms): 100 s on 16 vCPUs (AMD EPYC).", "HSE06-D3(BJ) single point, with a search for lower electronic states (150 atoms): 21 s on one H200.", "ωB97M-V single point, with a search for lower electronic states (150 atoms): 56 s on one H100.", "rev-vdW-DF2 single points on 4 structures in the DFT code, with a search for lower electronic states (152 atoms): 420 s on 16 vCPUs (AMD EPYC).", "optB88-vdW single points on 4 structures in the DFT code, with a search for lower electronic states (152 atoms): 372 s on 16 vCPUs (AMD EPYC).", "HSE06-D3(BJ) single points on 4 structures in the DFT code, with a search for lower electronic states (152 atoms): 75 s on one H200.", "ωB97M-V single points on 4 structures in the DFT code, with a search for lower electronic states (152 atoms): 192 s on one H200.", "r²SCAN+rVV10 force constants by finite differences in the DFT code, 7 runs (137 to 152 atoms): 158 to 1,281 s each on 16 vCPUs (AMD EPYC).", "r²SCAN+rVV10 force constants by finite differences in the DFT code, 2 runs (2 to 15 atoms): 25 to 439 s each on 8 vCPUs (AMD EPYC)."]}